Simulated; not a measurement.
{"molecule": "Ti(OH)4", "what": "The cross section and rate for the ionisation of tetrahydroxotitanium by electrons, with its polarisability, in the gas", "formula": "H4O4Ti", "ligands": {"OH": "hydroxo"}, "about": "Each species is calculated as one molecule in vacuum, in its lowest form found. Molecules are chosen to fill series, and some have never been made.", "series": ["The ions of M(OH)4, in the gas", "The ions of Ti(OH)3X, in the gas", "The ions of TiX4, in the gas", "The ions of TiF₄₋ₙ(OH)ₙ, in the gas", "The ions of TiCl₄₋ₙ(OH)ₙ, in the gas", "The ions of Ti(NMe2)₄₋ₙ(OH)ₙ, in the gas", "The ions of Ti(OH)ₙ, in the gas"], "method": {"structure": "The lowest form found of the neutral, a singlet, from starts that the learned potential OrbMol-v2 proposed. It was relaxed in ωB97X-D3(BJ), in PySCF.", "cross_section": "The binary-encounter-Bethe (BEB) model of Kim and Rudd (Phys. Rev. A 50, 3954), a formula with no fitted constant, on the binding and kinetic energies of Hartree–Fock orbitals from PySCF 2.15.1. Those are in def2-TZVP. The level with the largest share (98%) of the orbital that ωB97X-D3(BJ)'s ion lacks is moved to ωB97M-V's vertical ionisation energy, as is any that lies above that, and the others keep Hartree–Fock's energies, which are often too deep. The rates depend strongly on those levels, so they're rougher than the peak. It's the total over all the ions that a collision gives, but leaves out excitation followed by autoionisation. Orbitals of like energies are listed together. Atoms beyond Ne have that basis uncontracted, and SBKJC core potentials, after Huo and Kim (Chem. Phys. Lett. 319, 576). Ionisation from those cores is left out.", "on_G₀W₀'s_levels": "The same sum, on ωB97X-D3(BJ)'s orbitals in that basis, with their binding energies from PySCF's G₀W₀ (density-fitted, by analytic continuation), and with no level moved. Each estimates a band of the photoelectron spectrum, without spin–orbit coupling, though beyond about 20 eV a real band often breaks up into satellites. Levels that DFT puts deeper than 40 eV only keep DFT's energies, and are marked so. A level's make-up is Löwdin's, in the free atoms' orbitals.", "dipole_and_polarisability": "ωB97M-V without its VV10 term, in PySCF, with all electrons in x2c-TZVPPall and diffuse functions. The polarisability is the electronic part alone, from the dipole in small static fields."}, "checks_against_measurements": ["On 1 measured peak cross section of a transition metal's compound, BEB on Hartree–Fock's levels is off by 0.30 Å² (2.0%), but that is too few to judge. BEB on G₀W₀'s levels is off by 9.7%.", "The rates, and the cross sections away from the peak, aren't checked.", "On 23 measured first photoelectron bands of transition metals' compounds (mostly closed shells), G₀W₀ is off by a mean of 0.25 eV (2.6%) and at most 0.7 eV, which passes the limit of 5% that was set beforehand. Their deeper levels aren't checked.", "On 16 measured polarisabilities (of hydrides, halides, three metallocenes and OsO4), ωB97M-V is off by a mean of 0.31 Å³ (3.6%), which passes the limit of 6% that was set beforehand, as do its trends. It had no case like this one, so this counts as unchecked."], "vertical_ionisation_energy_eV": {"ωB97M-V": 11.43, "PBE0-D3(BJ)": 11.03, "r²SCAN-D4": 10.61, "B2GP-PLYP-D3(BJ)": 11.45, "CCSD(T)": 11.48}, "Hartree–Fock_orbitals_[binding_eV,kinetic_eV,electrons]": [[13.4, 61.3, 6, "moved to the ionisation energy"], [14.3, 58.4, 6], [14.8, 59.1, 4], [18.5, 55.7, 8], [35.4, 75.2, 8], [53.3, 66.0, 6], [83.6, 37.7, 2], [559.2, 794.4, 8]], "BEB_cross_section_Å²": {"12 eV": 0.106, "15 eV": 0.786, "20 eV": 2.7, "30 eV": 5.93, "50 eV": 9.0, "70 eV": 10.1, "100 eV": 10.4, "200 eV": 9.05, "500 eV": 5.7, "1000 eV": 3.56}, "its_peak": {"eV": 96, "Å²": 10.4}, "BEB_rate_coefficient_for_Maxwellian_electrons_m³_per_s": {"kT = 2 eV": {"value": 1.2e-16, "with_the_methods'_highest_and_lowest_ionisation_energies": [1.1e-16, 1.8e-16]}, "kT = 3 eV": {"value": 1.2e-15, "with_the_methods'_highest_and_lowest_ionisation_energies": [1.2e-15, 1.6e-15]}, "kT = 5 eV": {"value": 9.6e-15, "with_the_methods'_highest_and_lowest_ionisation_energies": [9.5e-15, 1.1e-14]}, "kT = 10 eV": {"value": 5.8e-14, "with_the_methods'_highest_and_lowest_ionisation_energies": [5.8e-14, 6.4e-14]}}, "on_G₀W₀'s_levels": {"G₀W₀_levels_[binding_eV,kinetic_eV,electrons,make-up]": [[11.6, 63.6, 6, "97% O 2p"], [12.3, 61.5, 4, "91% O 2p"], [12.7, 58.3, 4, "83% O 2p"], [13.0, 64.1, 2, "77% O 2p, 20% Ti 3d"], [16.7, 58.5, 8, "70% O 2p"], [30.3, 75.9, 8, "74% O 2s"], [45.4, 64.8, 6, "96% Ti 3p", "DFT's"], [70.6, 37.0, 2, "97% Ti 3s", "DFT's"], [522.7, 793.8, 8, "100% O 1s", "DFT's"]], "BEB_cross_section_Å²": {"12 eV": 0.0701, "15 eV": 1.24, "20 eV": 3.61, "30 eV": 7.1, "50 eV": 10.5, "70 eV": 11.7, "100 eV": 11.9, "200 eV": 10.2, "500 eV": 6.4, "1000 eV": 3.98}, "its_peak": {"eV": 92, "Å²": 11.9}, "BEB_rate_coefficient_for_Maxwellian_electrons_m³_per_s": {"kT = 2 eV": 1.6e-16, "kT = 3 eV": 1.6e-15, "kT = 5 eV": 1.2e-14, "kT = 10 eV": 7.1e-14}, "agreement": "Its first level, at 11.59 eV, is 1% above ωB97M-V's vertical ionisation energy. Its peak is 14% above that on Hartree–Fock's levels, and its rate at kT = 3 eV is 34% above theirs."}, "in_ωB97M-V": {"dipole_moment_D": 0.01, "mean_polarisability_Å³": 8.0}, "atoms_in_ωB97X-D3(BJ)_Å": "Ti 0.000 0.000 0.000; O -1.293 0.380 1.200; H -2.092 0.899 1.093; O -0.560 0.424 -1.662; H -0.837 -0.152 -2.377; O 1.481 0.962 0.371; H 1.698 1.468 1.156; O 0.369 -1.764 0.091; H 1.217 -2.210 0.129", "run_times": ["ωB97X-D3(BJ) relaxations of a neutral species, with its vibrations, and its single points in four functionals and with spin–orbit coupling, and its ions at that structure, its Hartree–Fock orbitals and its dipole in small fields, in PySCF (9 atoms): 768 s on 4 vCPUs (AMD EPYC).", "ωB97X-D3(BJ) single points of a neutral and its cation, with the neutral's Hartree–Fock orbitals and G0W0 levels, in PySCF (9 atoms): 88 s on 4 vCPUs (AMD EPYC)."]}